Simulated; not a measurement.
{"formula": "PbRuCl6", "space_group": "C2/m", "property": "Mössbauer parameters", "of": {"nucleus": "99Ru"}, "method": {"name": "r²SCAN+rVV10", "program": "dft", "known_error": "In our tests its isomer shifts missed 11 measured ones by 0.06 mm/s on average, of a range of 1.9."}, "notes": ["The parameters are for atoms at rest. Velocities are for the γ ray of 89.4 keV. The coupling is eQVzz, for the excited level's tabulated quadrupole moment Q of +231 mb (Stone, IAEA, INDC(NDS)-0833, 2021).", "The hyperfine field rests on the calculated magnetic order, leaves out its orbital and dipolar parts, which can be as large, and isn't given as a value. In our tests on two oxides, with parallel spins, it was 0.9 and 2.9 times the measured one.", "The isomer shift is against Ru metal, from the density at the nucleus by a straight line that is fitted to the measured shifts of 11 sites. Four of those are complex ions, which we calculated in salts of our own choice. We haven't compared this nucleus's calculated couplings with measured ones.", "Spin–orbit coupling is left out, which can move the gradients at and beside Pb. In our tests it moved some heavy elements' by next to nothing, and Bi's in Bi₂Se₃ by over half.", "The gradients are those of the magnetic state, whose order, uneven filling of the orbitals or slight distortion can give a site a gradient or an asymmetry that the structure's symmetry forbids.", "The gradient at Ru depends on how its open d shell is filled, which spin–orbit coupling, left out here, can change. In our tests on four salts of Fe with nearly degenerate d orbitals, the splittings were mostly 1.6 to 3 times too large.", "Where the asymmetry is near 1, the signs and Vzz's axis say little.", "The remaining notes are on the crystal's structure and ground state.", "Without a U, the gap in r²SCAN+rVV10 of a compound with moments on an open d shell can be several times too narrow.", "The magnetic orders were compared without spin–orbit coupling, which is strong on Ru, and can change which is lowest.", "r²SCAN+rVV10 can choose the wrong magnetic order, or give one to a crystal that really has none."], "structure": {"cell": {"a": 7.78, "b": 8.825, "c": 7.288, "beta": 119.84}, "sites": [["Pb", "2a", 0, 0, 0], ["Ru", "2c", 0, 0, 0.5], ["Cl", "4i", 0.2776, 0, 0.4663], ["Cl", "8j", 0.136, 0.1848, 0.7672]], "relaxed_in": "r²SCAN+rVV10", "starting_structure": "a calculated one from the Alexandria database"}, "values": {"sites": {"Ru": {"isomer_shift_mm_per_s": -0.39, "quadrupole_coupling_mm_per_s": 1.21, "Vzz_1e21_V_per_m2": 15.7, "asymmetry": 0.87, "Vzz_axis": "at 27° to its shortest bond (to Cl)", "contact_hyperfine_field_T": null}}}, "ground_state": {"method": "r²SCAN+rVV10", "program": "dft", "energy_above_hull_meV_per_atom": 71, "magnetic_order": "antiferromagnetic"}, "notes_on_the_results": {"notes": ["At Ru the calculation gives a contact hyperfine field of size 30.4 T.", "By Löwdin's projections, Ru's d orbitals hold 6.58 electrons, and dxy + dx²−y² − (dxz + dyz)/2 − dz² is +0.51, with z along the axis of Vzz. These counts move charge from anions to cations, so they compare only between sites with like neighbours, and to about 0.03 electron. A positive imbalance makes Vzz more positive, but uneven p orbitals, which aren't counted, often outweigh it."]}, "run_times": {"this_property": ["r²SCAN+rVV10 single point with electric field gradients (16 atoms, 90 k-points, spin-polarised): 29 s on 16 vCPUs (Intel Xeon).", "r²SCAN+rVV10 single point (16 atoms, 90 k-points, spin-polarised): 43 s on 16 vCPUs (Intel Xeon).", "Together these used 19 vCPU-minutes."]}}